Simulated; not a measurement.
{"formula": "VMn2Ir", "space_group": "Fm-3m", "property": "Bader charges", "method": {"name": "r²SCAN, with Bader's analysis of the density", "program": "our DFT code", "known_error": "In our tests on over 100 crystals, our DFT code's and VASP's mean charges of an element differed by 0.01 e in the median, and by about 0.3 e at most, in perchlorates, where our DFT code's match a calculation with all the electrons."}, "notes": ["A Bader charge is not an oxidation state: in a salt it's usually smaller, and in an alloy it also counts how the atoms share the space.", "Our own script averages the atoms' charges, and gives any maximum of the density on a bond between two like atoms of a non-metal or metalloid to those atoms.", "Electrons between the atoms, as in an electride, count as an atom's unless the density has a maximum there.", "The values leave out spin–orbit coupling.", "The remaining notes are on the crystal's structure and ground state.", "r²SCAN can give a metal moments that are too large, or that the real one lacks, and can choose the wrong order.", "r²SCAN's large moments on Mn made several metals' volumes over 5% too large in our tests."], "structure": {"cell": {"a": 6.038}, "sites": [["V", "4a", 0, 0, 0], ["Mn", "8c", 0.25, 0.25, 0.25], ["Ir", "4b", 0.5, 0.5, 0.5]], "relaxed_in": "r²SCAN", "starting_structure": "a calculated one from the Alexandria database"}, "values": {"mean_charges_e": {"V": 0.82, "Mn": 0.45, "Ir": -1.73}, "mean_basin_volumes_Å3": {"V": 11.0, "Mn": 11.3, "Ir": 21.5}}, "ground_state": {"method": "r²SCAN", "program": "our DFT code", "energy_above_hull_meV_per_atom": 0, "magnetic_order": "ferrimagnetic"}, "run_times": {"this_property": ["Our DFT code, r²SCAN single point with Bader charges (4 atoms, 16×16×16 k-mesh, spin-polarised): 53 s on 4 vCPUs (Intel Xeon)."]}}